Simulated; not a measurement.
{"material": "Cd(0001) on TiSi(210) (FeB structure)", "family": "metal films on silicides and a germanide", "design": {"metal": "Cd(0001)", "substrate": "TiSi(210)"}, "interface": "Cd(0001) on TiSi(210) (FeB structure)", "metal_structure": "hcp", "model": "A clean film on a clean face, at 0 K. It is strained to a common cell with at least six of its atoms to a layer, and never to a smaller one or a multiple of that, even where the two lattices match, so it usually meets the face at many different sites. The work of adhesion is the work to part them, or twice the metal's surface energy if that is less. The contact angle follows from it by the Young–Dupré equation.", "method": "r²SCAN+rVV10 with PAW at 450 eV, in the DFT code. The learned potential PET-MAD searched for the face's reconstruction and the film's placing, and DFT relaxed the lowest that it found, with the ceramic's lower half held and the film's outer layers rigid. There is no dipole correction. Each material's crystal and surface energy, and an insulator's band edges, were calculated once beforehand, and aren't among this design's timed runs.", "check_against_measurements": {"summary": "No measurement of wetting was found for these crystals, so the values are unchecked. On insulating oxides and halides, the same method's changes were 0.73 J/m² off, against 0.84 for predicting none.", "properties": {}}, "work_of_adhesion_J_per_m2": 0.92, "work_to_part_J_per_m2": 1.3, "work_to_part_before_sides_relax_J_per_m2": 1.64, "work_to_part_by_PET_MAD_J_per_m2": 1.13, "given_back_as_sides_relax_J_per_m2": {"film": 0.25, "ceramic": 0.09}, "contact_angle_degrees": 0, "metal_surface_energy_J_per_m2": 0.46, "ceramic_surface_energy_mean_of_both_faces_J_per_m2": 1.82, "first_layer_above_highest_ceramic_atom_angstrom": 2.35, "first_layer_to_nearest_ceramic_atom": {"Cd–Si": {"least_angstrom": 2.69, "mean_angstrom": 3.0, "film_atoms": 13, "film_atoms_near_the_least": 10, "near_means_within_angstrom": 0.35}, "Cd–Ti": {"least_angstrom": 2.91, "mean_angstrom": 3.24, "film_atoms": 13, "film_atoms_near_the_least": 9, "near_means_within_angstrom": 0.35}}, "in_the_top_angstrom_of_a_cell_of_the_bare_face": "4 Si and 4 Ti", "area_angstrom2": 97.0, "film_principal_strains": [0.0501, -0.0692], "angle_as_laid_between_film_shortest_in_plane_bond_and_face_shortest_repeat_degrees": 15.6, "k_mesh": [3, 3, 1], "crystals": ["TiSi is indexed in Pnma, with a = 6.490 Å, b = 3.627 Å, c = 4.982 Å, as DFT relaxed it. It started from the Materials Project's entry mp-7092, which PET-MAD relaxed first."], "structure_relaxed_by_PET_MAD": {"cell_angstrom": [[0.0, -9.964, 0.0], [9.734, -4.982, 0.0], [0.0, 0.0, 30.322]], "elements": ["Si", "Si", "Si", "Si", "Ti", "Ti", "Ti", "Ti", "Ti", "Ti", "Ti", "Ti", "Si", "Si", "Si", "Si", "Si", "Si", "Si", "Si", "Ti", "Ti", "Ti", "Ti", "Ti", "Ti", "Ti", "Ti", "Si", "Si", "Si", "Si", "Si", "Si", "Si", "Si", "Ti", "Ti", "Ti", "Ti", "Ti", "Ti", "Ti", "Ti", "Si", "Si", "Si", "Si", "Si", "Si", "Si", "Si", "Ti", "Ti", "Ti", "Ti", "Ti", "Ti", "Ti", "Ti", "Si", "Si", "Si", "Si", "Cd", "Cd", "Cd", "Cd", "Cd", "Cd", "Cd", "Cd", "Cd", "Cd", "Cd", "Cd", "Cd", "Cd", "Cd", "Cd", "Cd", "Cd", "Cd", "Cd", "Cd", "Cd", "Cd", "Cd", "Cd", "Cd", "Cd", "Cd", "Cd", "Cd", "Cd", "Cd", "Cd", "Cd", "Cd", "Cd", "Cd", "Cd", "Cd", "Cd", "Cd", "Cd", "Cd", "Cd", "Cd", "Cd", "Cd", "Cd", "Cd", "Cd", "Cd", "Cd"], "positions_angstrom": [[1.679, -9.215, 5.5], [1.679, -4.233, 5.5], [6.546, -8.224, 5.5], [6.546, -13.206, 5.5], [4.184, -9.362, 5.908], [4.184, -4.381, 5.908], [9.051, -8.076, 5.908], [9.051, -13.058, 5.908], [2.208, -6.827, 6.324], [2.208, -1.845, 6.324], [7.075, -5.629, 6.324], [7.075, -10.611, 6.324], [9.644, -5.647, 6.177], [9.644, -10.629, 6.177], [4.777, -6.809, 6.176], [4.777, -11.791, 6.176], [8.714, -9.289, 8.049], [8.714, -14.27, 8.049], [3.846, -8.148, 8.049], [3.846, -3.167, 8.049], [6.407, -8.11, 8.169], [6.407, -13.092, 8.169], [1.54, -9.326, 8.169], [1.54, -4.345, 8.169], [9.28, -6.833, 8.676], [9.28, -11.814, 8.676], [4.413, -5.622, 8.676], [4.413, -10.604, 8.676], [6.977, -5.704, 8.822], [6.977, -10.685, 8.822], [2.109, -6.751, 8.822], [2.109, -1.769, 8.822], [1.177, -8.22, 10.445], [1.175, -3.23, 10.443], [6.043, -9.22, 10.443], [6.043, -4.247, 10.457], [3.729, -8.12, 10.638], [3.737, -3.13, 10.621], [8.602, -9.325, 10.633], [8.605, -14.322, 10.619], [6.653, -6.826, 11.123], [6.649, -11.811, 11.122], [1.786, -5.629, 11.12], [1.784, -10.615, 11.138], [4.342, -5.71, 11.263], [4.338, -10.672, 11.259], [9.203, -6.766, 11.277], [9.206, -11.748, 11.243], [8.278, -8.171, 13.032], [8.256, -13.168, 12.944], [3.41, -9.285, 13.02], [3.408, -4.295, 12.956], [1.096, -8.131, 12.961], [1.126, -3.138, 12.947], [5.99, -9.322, 12.951], [5.961, -4.353, 12.988], [3.965, -6.87, 13.556], [3.99, -11.837, 13.518], [8.83, -5.618, 13.551], [8.876, -10.596, 13.487], [6.485, -6.795, 13.768], [6.525, -11.72, 13.759], [1.637, -5.728, 13.747], [1.63, -10.684, 13.803], [4.757, -9.515, 15.654], [5.328, -12.481, 16.214], [8.854, -13.044, 15.571], [11.774, -13.449, 15.76], [6.654, -15.026, 15.919], [9.42, -15.645, 16.782], [12.209, -16.532, 16.323], [7.004, -17.707, 16.904], [9.537, -18.232, 15.568], [12.926, -19.268, 15.647], [7.539, -20.415, 16.181], [10.511, -20.816, 16.578], [4.239, -16.72, 16.708], [13.147, -14.152, 18.481], [4.182, -11.812, 19.375], [7.212, -12.586, 18.482], [10.17, -13.32, 18.583], [4.892, -14.469, 18.696], [7.868, -15.18, 19.391], [11.024, -15.989, 19.361], [5.574, -17.172, 19.475], [8.795, -17.916, 19.27], [11.62, -18.704, 18.426], [6.404, -9.905, 19.066], [9.386, -10.699, 19.416], [12.373, -21.375, 19.396], [5.24, -8.766, 22.037], [5.989, -11.448, 22.037], [8.984, -12.214, 22.037], [11.979, -12.981, 22.037], [6.738, -14.131, 22.037], [9.733, -14.897, 22.037], [12.728, -15.663, 22.037], [7.487, -16.813, 22.037], [10.482, -17.58, 22.037], [13.477, -18.346, 22.037], [8.235, -19.496, 22.037], [11.231, -20.262, 22.037], [4.492, -16.047, 22.037], [13.227, -14.131, 24.822], [4.242, -11.831, 24.822], [7.237, -12.598, 24.822], [10.232, -13.364, 24.822], [4.991, -14.514, 24.822], [7.986, -15.28, 24.822], [10.981, -16.047, 24.822], [5.74, -17.196, 24.822], [8.735, -17.963, 24.822], [11.73, -18.729, 24.822], [6.488, -9.915, 24.822], [9.484, -10.682, 24.822], [12.479, -21.412, 24.822]]}, "structure_relaxed_by_DFT": {"cell_angstrom": [[0.0, -9.964, 0.0], [9.734, -4.982, 0.0], [0.0, 0.0, 30.322]], "elements": ["Si", "Si", "Si", "Si", "Ti", "Ti", "Ti", "Ti", "Ti", "Ti", "Ti", "Ti", "Si", "Si", "Si", "Si", "Si", "Si", "Si", "Si", "Ti", "Ti", "Ti", "Ti", "Ti", "Ti", "Ti", "Ti", "Si", "Si", "Si", "Si", "Si", "Si", "Si", "Si", "Ti", "Ti", "Ti", "Ti", "Ti", "Ti", "Ti", "Ti", "Si", "Si", "Si", "Si", "Si", "Si", "Si", "Si", "Ti", "Ti", "Ti", "Ti", "Ti", "Ti", "Ti", "Ti", "Si", "Si", "Si", "Si", "Cd", "Cd", "Cd", "Cd", "Cd", "Cd", "Cd", "Cd", "Cd", "Cd", "Cd", "Cd", "Cd", "Cd", "Cd", "Cd", "Cd", "Cd", "Cd", "Cd", "Cd", "Cd", "Cd", "Cd", "Cd", "Cd", "Cd", "Cd", "Cd", "Cd", "Cd", "Cd", "Cd", "Cd", "Cd", "Cd", "Cd", "Cd", "Cd", "Cd", "Cd", "Cd", "Cd", "Cd", "Cd", "Cd", "Cd", "Cd", "Cd", "Cd", "Cd", "Cd"], "positions_angstrom": [[1.679, -9.215, 5.5], [1.679, -4.233, 5.5], [6.546, -8.224, 5.5], [6.546, -13.206, 5.5], [4.184, -9.362, 5.908], [4.184, -4.381, 5.908], [9.051, -8.076, 5.908], [9.051, -13.058, 5.908], [2.208, -6.827, 6.324], [2.208, -1.845, 6.324], [7.075, -5.629, 6.324], [7.075, -10.611, 6.324], [9.644, -5.647, 6.177], [9.644, -10.629, 6.177], [4.777, -6.809, 6.176], [4.777, -11.791, 6.176], [8.714, -9.289, 8.049], [8.714, -14.27, 8.049], [3.846, -8.148, 8.049], [3.846, -3.167, 8.049], [6.407, -8.11, 8.169], [6.407, -13.092, 8.169], [1.54, -9.326, 8.169], [1.54, -4.345, 8.169], [9.28, -6.833, 8.676], [9.28, -11.814, 8.676], [4.413, -5.622, 8.676], [4.413, -10.604, 8.676], [6.977, -5.704, 8.822], [6.977, -10.685, 8.822], [2.109, -6.751, 8.822], [2.109, -1.769, 8.822], [1.151, -8.205, 10.448], [1.143, -3.216, 10.43], [6.014, -9.231, 10.435], [6.015, -4.257, 10.453], [3.704, -8.111, 10.647], [3.713, -3.122, 10.627], [8.574, -9.322, 10.646], [8.578, -14.32, 10.631], [6.598, -6.832, 11.088], [6.594, -11.815, 11.085], [1.735, -5.614, 11.093], [1.729, -10.605, 11.105], [4.296, -5.694, 11.254], [4.288, -10.655, 11.245], [9.155, -6.773, 11.269], [9.159, -11.759, 11.23], [8.204, -8.157, 13.023], [8.184, -13.157, 12.934], [3.342, -9.286, 13.006], [3.332, -4.294, 12.936], [1.018, -8.128, 12.98], [1.055, -3.131, 12.931], [5.915, -9.31, 12.943], [5.888, -4.326, 12.995], [3.892, -6.866, 13.514], [3.937, -11.834, 13.476], [8.769, -5.608, 13.528], [8.823, -10.593, 13.44], [6.415, -6.78, 13.709], [6.472, -11.689, 13.707], [1.576, -5.728, 13.709], [1.582, -10.703, 13.758], [4.752, -9.581, 15.652], [5.35, -12.602, 16.06], [8.829, -13.155, 15.557], [11.746, -13.607, 15.78], [6.671, -15.157, 15.872], [9.414, -15.789, 16.833], [12.213, -16.602, 16.238], [7.013, -17.823, 16.946], [9.523, -18.348, 15.54], [12.902, -19.363, 15.625], [7.518, -20.49, 16.13], [10.529, -20.95, 16.538], [4.247, -16.798, 16.681], [13.176, -14.114, 18.551], [4.214, -11.808, 19.351], [7.179, -12.528, 18.385], [10.156, -13.327, 18.563], [4.904, -14.45, 18.641], [7.872, -15.1, 19.388], [11.077, -15.988, 19.35], [5.611, -17.118, 19.446], [8.801, -17.861, 19.354], [11.608, -18.698, 18.376], [6.446, -9.896, 19.224], [9.409, -10.676, 19.388], [12.373, -21.348, 19.376], [5.258, -8.758, 21.985], [6.006, -11.441, 21.985], [9.001, -12.207, 21.985], [11.997, -12.974, 21.985], [6.755, -14.123, 21.985], [9.75, -14.89, 21.985], [12.745, -15.656, 21.985], [7.504, -16.806, 21.985], [10.499, -17.572, 21.985], [13.494, -18.338, 21.985], [8.253, -19.488, 21.985], [11.248, -20.255, 21.985], [4.509, -16.039, 21.985], [13.245, -14.123, 24.77], [4.259, -11.824, 24.77], [7.254, -12.59, 24.77], [10.25, -13.357, 24.77], [5.008, -14.506, 24.77], [8.003, -15.273, 24.77], [10.998, -16.039, 24.77], [5.757, -17.189, 24.77], [8.752, -17.955, 24.77], [11.747, -18.722, 24.77], [6.506, -9.908, 24.77], [9.501, -10.674, 24.77], [12.496, -21.404, 24.77]]}, "work_of_adhesion_is_capped": "The calculated work to part is larger than the metal's own work of cohesion, so the work of adhesion is the latter. The work to part is the interface's, and a margin of under about 0.1 J/m² doesn't settle which would break first.", "run_times": ["search of a film's placings with PET-MAD (116 atoms): 100 s on 16 vCPUs (AMD EPYC).", "r²SCAN+rVV10 relaxation of a slab, 5 runs (52 to 116 atoms): 87 to 1,406 s each on 16 vCPUs (AMD EPYC, Intel Xeon)."]}